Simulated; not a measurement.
{"formula": "TiOBr", "space_group": "Pmmn", "property": "relaxed structure and ground state", "method": {"name": "vdW-DF-cx", "program": "VASP 6.6.1", "in_general": "The crystal is relaxed with density functional theory in VASP, a plane-wave PAW code, using vdW-DF-cx, a nonlocal van der Waals functional, with spin. DFT starts from a learned potential's guess (PET-MAD or PET-OMat) where that lies near the starting structure, and from the starting structure too where the guess goes far. A few collinear magnetic orders are tried wherever a moment survives, and the relaxation keeps the starting symmetry unless such an order lowers it. All this is at 0 K, for perfectly ordered crystals, without zero-point energy, spin–orbit coupling or a Hubbard U. VASP gives the energies, forces and stresses, and our own optimiser moves the atoms and the cell, with the stress corrected for the finite cutoff."}, "values": {"volume_Å3_per_atom": 17.8, "density_g_per_cm3": 4.47, "formation_energy_eV_per_atom": -2.229, "band_gap_eV": 0.0, "magnetic_order": "none"}, "structure": {"origin_choice": 2, "cell": {"a": 3.348, "b": 4.01, "c": 7.956}, "sites": [["Ti", "2a", 0.25, 0.25, 0.0774], ["O", "2b", 0.25, 0.75, 0.0709], ["Br", "2b", 0.25, 0.75, 0.6771]], "relaxed_in": "vdW-DF-cx", "starting_structure": "a measured one from the Crystallography Open Database", "before_relaxation": {"space_group": "Pmmn", "origin_choice": 2, "cell": {"a": 3.487, "b": 3.787, "c": 8.529}, "sites": [["Ti", "2a", 0.25, 0.25, 0.1108], ["O", "2b", 0.25, 0.75, 0.055], ["Br", "2b", 0.25, 0.75, 0.672]]}}, "measured": ["Measured at an unlisted temperature: a = 3.487 Å, b = 3.787 Å and c = 8.529 Å (Zeitschrift für anorganische und allgemeine Chemie 387, 137, 1972; COD 1523160). The relaxed volume is 5.2% smaller. In the measured cell, the relaxed fractional coordinates put every atom within 0.29 Å of its measured place."], "notes_on_the_results": {"notes": ["Relaxed TiOBr: space group Pmmn, 6 atoms in the primitive cell, 17.80 Å³ per atom, 4.47 g/cm³", "Neighbours: Ti has 4 O (2 at 2.01 and 2 at 2.05 Å) and 2 Br at 2.57 Å [TiO₄Br₂ octahedron, angles 81 to 110°]. O has 4 Ti (2 at 2.01 and 2 at 2.05 Å). Br has 2 Ti at 2.57 Å (81° apart). The shortest Ti–Ti distance is 2.89 Å.", "The strongest bonds, judged by their lengths, form layers, and the shortest contact between those is Br–Br at 3.84 Å.", "DFT ends in this structure both from the starting structure and from a learned potential's guess.", "Formation energy: −2.229 eV per atom, from ω-Ti (space group P6/mmm; vdW-DF-cx puts this form 14 meV per atom lower than hcp Ti), O₂ molecules and solid Br₂ (space group Cmce).", "Magnetism: no moments. No lower state came from starting with parallel or opposed spins. The first, coarse run had moments, which died in the relaxation.", "Band gap (vdW-DF-cx): none, so it is a metal. The density of states at the Fermi level, averaged over about 0.1 eV, is 0.57 per eV per atom."]}, "run_times": {"this_calculation": ["VASP, vdW-DF-cx single point, 10 runs (light settings): from 25 s (6 atoms, 48 k-points, spin-polarised) to 1.8 min (12 atoms, 60 k-points, spin-polarised) on 16 vCPUs, summing to 11 min.", "The learned potential PET-OMat, finite-difference Hessian to precondition DFT's relaxation, 6 runs (6 atoms): 7 to 11 s each on 4 vCPUs, summing to 53 s.", "VASP, vdW-DF-cx relaxation, 6 runs (6 atoms): from 3.5 min (80 k-points, 5 steps) to 14 min (72 k-points, spin-polarised, 9 steps) on 16 vCPUs (AMD EPYC), summing to 46 min.", "VASP, vdW-DF-cx single point with band energies (6 atoms, 432 k-points, bands at 210 k-points): 1.8 min on 16 vCPUs (AMD EPYC).", "Together these used 16 vCPU-hours."]}}